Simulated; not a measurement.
{"formula": "In2Te3", "space_group": "I4_1md", "property": "point defect", "of": {"defect": "interstitial Te"}, "method": {"name": "HSE06 supercell at one k-point, with the atoms held where r²SCAN+rVV10 left them after a search in PBEsol, and corrected for its size", "program": "VASP 6.6.1, with our DFT code for the band gap and the permittivities, and pydefect 0.10.1 for the correction"}, "notes": ["Charges from 0 to −2 were calculated, in a supercell of 50 atoms whose images lie 12.4 Å apart. There, at one mean-value k-point, away from Γ, VASP relaxed eleven defect structures with PBEsol, and then, with r²SCAN+rVV10, the best at each charge that the defect held. A relaxation stops, often at its first step in the second functional, once it is predicted to gain under 4 meV more in the first or 8 meV in the second, and that gain is counted. One that runs out of steps may have up to 50 meV left. The size correction (after Kumagai and Oba) uses a static permittivity of 8.1 to 9.8 by axis.", "Only its likeliest places were calculated, so a lower one may have been missed. Only the nearest neighbours are listed, so longer bonds may be left out.", "The remaining notes are on the crystal's structure and ground state.", "The gap in r²SCAN+rVV10 is typically 20 to 30% too narrow, by our tests.", "With spin–orbit coupling a gap in r²SCAN+rVV10 is usually too narrow, so it needn't be nearer the real one than the gap without."], "caution": "The crystal's structure or ground state is in some doubt; see the notes after the results.", "values": {"host_band_gap_eV": 1.92, "stable_charges": [0, -2], "further_charges_may_be_stable": true, "transition_levels": [{"charges": "0/-2", "above_valence_band_eV": 1.61, "below_conduction_band_eV": 0.3}]}, "structure": {"cell": {"a": 8.071, "c": 12.424}, "sites": [["In", "8b", 0, 0.2342, 0], ["Te", "4a", 0, 0, 0.6119], ["Te", "8b", 0, 0.2385, 0.2251]], "relaxed_in": "r²SCAN+rVV10", "starting_structure": "a calculated one from the Alexandria database"}, "ground_state": {"method": "r²SCAN+rVV10", "program": "our DFT code", "energy_above_hull_meV_per_atom": 39, "magnetic_order": "none"}, "notes_on_the_results": {"notes": ["VASP then ran HSE06 on four of the defect's structures and on the perfect cell, with the atoms held. Those are the states that were stable in r²SCAN or might become so, and the hybrid hasn't tested any other charge. The valence-band top is the perfect cell's highest level, moved by r²SCAN's step from its k-point to the true top, and the gap of 1.9 eV is HSE06's by our DFT code. These values leave out spin–orbit coupling, which narrows the ground state's gap by 0.21 eV.", "As the Fermi level rises through the gap, the defect's charge goes from 0 to −2. (0/−2) lies 1.61 eV above the valence-band top and 0.30 eV below the conduction-band bottom. It takes more than one electron at once (negative U), and there the charge −1 lies 0.19 eV higher. No positive state was found to be stable in the gap.", "Counting from the valence-band top, the study from r²SCAN+rVV10's energies, in the same gap, has (0/−2) at 1.49 eV.", "At a charge of −2, it has 2 In at 2.82 to 2.86 Å and 1 Te at 3.34 Å, and one Te atom has moved 2.1 Å away from it. At a charge of 0, it has 1 In at 2.75 Å and 1 Te at 2.78 Å, and one Te atom has moved 1.2 Å away from it.", "No run was made at a positive charge, since the search stops where PBEsol shows no level of the defect's own for more holes, so such a state isn't ruled out.", "The remaining notes are on the crystal's structure and ground state.", "The crystal lies 39 meV per atom above another structure of this formula, one from our own calculations in space group Cc."], "on_the_method": {"known_error": "This sort of defect wasn't checked systematically, but donors' levels deeper than 0.1 eV were 0.3 eV from measured ones on average, and anion vacancies' 0.5 eV."}}, "run_times": {"this_property": ["Our DFT code, r²SCAN single point, 2 runs (10 atoms): 11 s (3×3×3 k-mesh) and 19 s (5×5×5 k-mesh) on 4 vCPUs (AMD EPYC).", "Our DFT code, r²SCAN single point with band energies, 2 runs (10 atoms, 3×3×3 k-mesh): 14 s (bands at 8 k-points) and 30 s (bands at 37 k-points) on 4 vCPUs (AMD EPYC).", "Our DFT code, HSE06 single point with band energies (10 atoms, 3×3×3 k-mesh, bands at 1 k-point): 50 s on 16 vCPUs (AMD EPYC).", "Our DFT code, r²SCAN single point with band energies (10 atoms, 75 k-points, bands at 4 k-points): 13 s on 4 vCPUs (AMD EPYC).", "Our DFT code, r²SCAN DFPT Γ-point phonons, permittivity and Born charges with their ground state (10 atoms, 75 k-points, further k-points of its own for the field's response): 72 s on 16 vCPUs (AMD EPYC).", "pydefect, finite-size charge corrections, 15 runs: 2 to 3 s each on 4 vCPUs, summing to 37 s.", "Its runs, timed or not, include those on the perfect crystal, and the semilocal search for the defect's structures."]}}